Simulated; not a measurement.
{"film": "amorphous In–Mg oxide (In:Mg = 5:1)", "defect": "one added H", "series": "Added H atoms in amorphous In–Mg oxide (In:Mg = 5:1), from site to site", "method": "Plane-wave PAW DFT in our DFT code, at the one k-point (¼, ¼, ¼) and at the film's own fixed lattice. r²SCAN found the structures, with the middle of a smooth cutoff at 330 eV in the searches and then at 540 eV. HSE06, DD-PBE0 and HISS are single points at those structures, at 510 eV. DD-PBE0 has 1/ε∞ = 0.254 of exact exchange, by the film's calculated ε∞, and HISS is a double range-separated hybrid. An even number of electrons was relaxed without spin, and then tested for a lower magnetic state in r²SCAN, but in the hybrids only at saddles with a narrow gap. \"HSE06, relaxed\" is no single point, but has each structure converged again in HSE06. At each charge DFT relaxed starting structures about the site, and for a full shell that stayed there a learned potential proposed more. The lowest form at the site was taken, which needn't be the lowest in the cell. Where hops were searched, it then settled, step by step, into any lower minimum that it reaches with its electrons kept, either over less than 0.2 eV or, if that minimum is no hop away, by a way no higher than its lowest hop. Values are for the settled form unless they say otherwise. H was searched throughout one sphere, of radius 3.5 Å about an O, so its forms lie at different places. At +1 it's a hydroxyl. At −1 it was searched as H⁻ on metal, and separately as a hydroxyl beside two electrons that metals trap within 4.2 Å of the H, and a level takes the lower of those in each method unless it says otherwise. That second search mostly began by drawing two metals together as the O between them made way, or by making room for a lone pair on any Sn, Sb or Ge. It had no learned potential, hops or settling, so how fast its form arises is unknown, and charge 0 wasn't started from it. A hop moves an O or H by over 1.5 Å to another site, or changes what an H is bonded to. It keeps any trapped electrons at every minimum and saddle on its way, and in r²SCAN has a barrier back of at least 0.15 eV. Its barrier is r²SCAN's highest saddle over the start, with no zero-point energy or correction for images. Where it has several, those within 0.1 eV of that one were tested too, and some lower ones, as where its prefactor is large. Its rate adds the waiting time over any of them that lengthens the wait by a quarter or more in some method. An untested one may still be the slowest. A rate is along that one way, and counts no time in any minimum but the start. A hop's end may fall further. A single hop may be undone, so these aren't the activation energies of diffusion. Climbing-image nudged elastic bands (NEBs) ran towards the likeliest neighbouring minima. A saddle was sought at each hump, and any that converged was relaxed down both sides, until saddles, or NEBs with no hump, joined the two ends, or a few rounds had run. The lowest hops found are given, with each sort of end in turn. Rates are from harmonic transition-state theory with quantum modes and no thermal expansion, times Skodje and Truhlar's tunnelling factor for a parabolic barrier. A prefactor is one saddle's rate divided by exp(−barrier/kT), so it includes the zero-point energy, which the barrier leaves out. Every method's rate has r²SCAN's prefactor, in which any other mode within 15 cm⁻¹ of zero counts as 15. The modes are the whole cell's, at the lower cutoff. Structures and charges are r²SCAN's. A metal counts as bonded to O and to H within 2.65 and 2.45 Å for In and 2.65 and 2.45 Å for Mg. A bond to O is broken or made if it passes that by 0.15 Å on both sides. Coordinates are in Å from the O, the vacant site, the H or the middle of two H.", "film's_making": "The film is modelled by 6 cubic and periodic cells of 145 atoms, with no surface and no hydrogen of their own. They're fully oxidised (In at +3, Mg at +2), so no cation dopes them, and they have no carriers. A learned potential cooled each from a melt, at 30 K/ps from 1,900 to 700 K, at no pressure. Its cations began mixed at random, and cells so small can't show whether they would separate. 2 more of this film's cells were dropped for beginning to crystallise. r²SCAN relaxed the cells to zero pressure, though a cube keeps a shear stress, mostly of 1 to 2 GPa, and aged them: it put a vacancy (neutral, and +2) or a proton at each O, or a hydride beside each metal atom, relaxed, undid that and relaxed again, and kept forms that were over 0.04 eV lower with no O–O or metal–metal bond. A wider search can still find lower ones. A sputtered or ALD film isn't made so, and its structure may differ.", "known_errors": "A random sample of defects was repeated, across some tens of amorphous oxides of In or Sn with various other cations. At the same structures, 55 r²SCAN barriers differed in VASP by 0.04 eV (root mean square; 5% of their mean). Against the RPA at the same structures, 227 barriers differed by 14% of their mean in r²SCAN, 8% in HSE06, 7% in DD-PBE0 and 18% in HISS (root mean squares). On average r²SCAN's were 7% lower, and HISS's 7% higher. The following tests are of the same methods in amorphous In–Ga–Zn oxides, and not in this film. At 34 sites r²SCAN's search was repeated with twice the effort and another seed. Of their 50 lowest barriers, 37 stayed within 0.05 eV. The rest moved by a median of 24%, and three several-fold, mostly as the defect began in another form. At the full cutoff and with opposite finite differences, 12 hops' r²SCAN prefactors moved by 0.08 of a decade (root mean square; 20%), but the harmonic approximation itself wasn't tested. Converged again in cells eight times as large, in r²SCAN at the lower cutoff, 61 barriers moved by 0.10 eV (root mean square; 12% of their mean), and most where the defect rearranges the film widely. Nine more had saddles whose filled level lay over r²SCAN's conduction edge or within 0.3 eV of it, and at least four of those ionised. Even with their electrons kept at the defect, the nine fell by 25% on average (17% in HSE06 at those structures), and two by over 75%. ", "lab_check": "Nothing that this method gives for defects in this film has been checked against measurements. Against six measured amorphous oxides with Sn or Mg, HSE06's gaps were on average 31% too narrow, and HISS's and DD-PBE0's 12 and 15% off (root mean squares). What follows is of the same method in oxides of In, Ga and Zn alone. We found no measurement of single hops in a film, or of H⁻'s, so only H⁺'s long-range diffusion was tested. For H⁺ in crystalline In₂O₃, HSE06's diffusivity at 450 °C was 6 times the measured one, within our bar of 30 times, but its activation energy was 44% (0.21 eV) too high, which misses our bar of 25%. In amorphous InGaZnO₄, HSE06's diffusivity (a geometric mean of eight cells) was off from four measured ones by a factor of 12 (from the logarithms' root mean square), within the bar of 30, being about 12 times too low at 100 °C and 19 times too high at 400. Its activation energy was 54% (0.44 eV) over the slope through those four, which misses the bar of 25%, and the other methods' were 46 to 68% over. The search was widened after the first comparison, in which HSE06 had a factor of 14 and 61%. The four are from one study, by way of a later paper's figure, of films rich in H whose ratio we took to be 1:1:1, and don't lie on one line: deuterium's slope up to 200 °C is 0.89 eV, and H's from 300 °C is 1.29. In crystalline ZnO, where we set no bar as measured slopes disagree, HSE06's diffusivity at 300 °C was about 85 times two measured ones, which traps may lower. Models of films' anneals and transistors' drift that were built on like calculations have missed their tests against measurements.", "cell": {"atoms": "In50 Mg10 O85", "side_Å": 12.32, "film's_density_g/cm³": 6.47}, "site": "cell 3, site 125, an O that was chosen at random, apart from its cell's others", "charges": [{"charge": "+1", "start": {"hydrogen_is": "a hydroxyl", "hydrogen": [{"nearest_O_Å": 0.985, "next_O_Å": 1.77, "between_those_O_Å": 2.62, "nearest_O's_metals": "In at 2.19 Å (6 O), In at 2.22 Å (6 O), In at 2.26 Å (6 O)", "Bader_charge_e": 0.62}]}, "search": "32 relaxations at neighbouring places, 59 NEBs and 63 saddles", "hops": [{"hop": "the proton moves to another O", "saddles_on_the_way": 1, "H_moves_Å": [1.91], "film's_change": {"furthest_move": "O by 0.65 Å", "move_over_0.5_Å": "1 O and 2 In", "bonds_broken": "5 In–O", "bonds_made": "3 In–O and 1 Mg–O"}, "saddle": {"its_unstable_mode_moves_most": "H", "hydrogen": [{"nearest_O_Å": 1.233, "next_O_Å": 1.27, "between_those_O_Å": 2.45, "nearest_O's_metals": "In at 2.16 Å (6 O), In at 2.26 Å (6 O), In at 2.55 Å (6 O), In at 2.59 Å (5 O)", "Bader_charge_e": 0.6}], "atoms_within_3.5_Å_of_the_moving_H_xyz": "H 0.00 0.00 0.00; O 0.42 1.15 -0.18; O -0.21 -1.07 0.66; In 0.26 0.29 2.21; In 2.55 0.79 -0.30; O 0.04 -2.16 -1.97; O -1.92 0.56 2.15; In 0.95 -2.78 -0.06; O 2.51 -1.38 -0.66; O -2.86 -0.35 -0.65; In -2.14 -2.08 0.38; O 2.44 0.44 1.85; In -2.76 1.43 0.31; O -1.70 2.11 -1.65; In 0.22 1.88 -2.66; O 2.04 0.84 -2.47; In 0.34 3.30 0.47; Mg 1.89 -1.29 -2.56", "imaginary_wavenumber_cm⁻¹": 1242}, "end": {"hydrogen_is": "a hydroxyl", "hydrogen": [{"nearest_O_Å": 0.979, "next_O_Å": 2.17, "between_those_O_Å": 2.82, "nearest_O's_metals": "In at 2.17 Å (6 O), In at 2.21 Å (6 O), In at 2.23 Å (5 O)", "Bader_charge_e": 0.6}]}, "end_over_the_start_eV": {"r²SCAN": 0.1, "HSE06": -0.01, "DD-PBE0": -0.01, "HISS": -0.1, "HSE06, relaxed": 0.0}, "barrier_eV": {"r²SCAN": 0.6, "HSE06": 0.55, "DD-PBE0": 0.56, "HISS": 0.56, "HSE06, relaxed": 0.56}, "barrier's_range_across_methods": {"eV": 0.06, "percent_of_their_mean": 10}, "zero-point_change_eV": -0.11, "rates": {"100 °C": {"prefactor_THz": 1300.0, "log10_of_the_rate_per_second": {"r²SCAN": 7.0, "HSE06": 7.7, "DD-PBE0": 7.6, "HISS": 7.5, "HSE06, relaxed": 7.5}, "range_in_decades": 0.8, "H's_rate_over_D's": 6.7}, "250 °C": {"prefactor_THz": 280.0, "log10_of_the_rate_per_second": {"r²SCAN": 8.6, "HSE06": 9.2, "DD-PBE0": 9.1, "HISS": 9.0, "HSE06, relaxed": 9.0}, "range_in_decades": 0.5, "H's_rate_over_D's": 3.3}, "400 °C": {"prefactor_THz": 140.0, "log10_of_the_rate_per_second": {"r²SCAN": 9.6, "HSE06": 10.1, "DD-PBE0": 10.0, "HISS": 9.9, "HSE06, relaxed": 9.9}, "range_in_decades": 0.4, "H's_rate_over_D's": 2.5}}}, {"hop": "the proton moves to another O", "saddles_on_the_way": 1, "H_moves_Å": [2.12], "film's_change": {"furthest_move": "O by 0.59 Å", "move_over_0.5_Å": "1 O and 1 In", "bonds_broken": "2 In–O", "bonds_made": "1 Mg–O"}, "saddle": {"its_unstable_mode_moves_most": "H", "hydrogen": [{"nearest_O_Å": 1.145, "next_O_Å": 1.28, "between_those_O_Å": 2.41, "nearest_O's_metals": "In at 2.12 Å (6 O), In at 2.12 Å (5 O), In at 2.14 Å (5 O)", "Bader_charge_e": 0.61}], "atoms_within_3.5_Å_of_the_moving_H_xyz": "H 0.00 0.00 0.00; O 0.11 -0.23 -1.12; O -0.22 0.52 1.15; In -0.26 1.87 -1.25; In -1.44 -1.16 1.52; O 2.19 -1.14 0.42; In 2.15 0.88 1.02; In -1.18 -1.67 -1.98; O 1.91 2.00 -0.90; In 1.96 -0.63 -2.08; O -2.25 1.12 -1.51; O -1.24 -2.71 0.14; Mg -0.91 2.40 1.99; O -0.53 3.30 0.22", "imaginary_wavenumber_cm⁻¹": 539}, "end": {"hydrogen_is": "a hydroxyl", "hydrogen": [{"nearest_O_Å": 1.006, "next_O_Å": 1.57, "between_those_O_Å": 2.57, "nearest_O's_metals": "In at 2.13 Å (5 O), Mg at 2.16 Å (5 O)", "Bader_charge_e": 0.61}]}, "end_over_the_start_eV": {"r²SCAN": 0.54, "HSE06": 0.49, "DD-PBE0": 0.5, "HISS": 0.5, "HSE06, relaxed": 0.46}, "barrier_eV": {"r²SCAN": 0.7, "HSE06": 0.66, "DD-PBE0": 0.67, "HISS": 0.69, "HSE06, relaxed": 0.64}, "barrier's_range_across_methods": {"eV": 0.06, "percent_of_their_mean": 9}, "zero-point_change_eV": -0.1, "rates": {"100 °C": {"prefactor_THz": 450.0, "log10_of_the_rate_per_second": {"r²SCAN": 5.3, "HSE06": 5.8, "DD-PBE0": 5.7, "HISS": 5.4, "HSE06, relaxed": 6.1}, "range_in_decades": 0.8, "H's_rate_over_D's": 3.1}, "250 °C": {"prefactor_THz": 190.0, "log10_of_the_rate_per_second": {"r²SCAN": 7.6, "HSE06": 7.9, "DD-PBE0": 7.9, "HISS": 7.7, "HSE06, relaxed": 8.1}, "range_in_decades": 0.6, "H's_rate_over_D's": 2.3}, "400 °C": {"prefactor_THz": 120.0, "log10_of_the_rate_per_second": {"r²SCAN": 8.9, "HSE06": 9.2, "DD-PBE0": 9.1, "HISS": 8.9, "HSE06, relaxed": 9.3}, "range_in_decades": 0.4, "H's_rate_over_D's": 2.0}}}, {"hop": "the proton moves to another O", "saddles_on_the_way": 1, "H_moves_Å": [2.24], "film's_change": {"furthest_move": "O by 1.01 Å", "move_over_0.5_Å": "2 O and 2 In", "bonds_broken": "4 In–O", "bonds_made": "4 In–O"}, "saddle": {"its_unstable_mode_moves_most": "H", "hydrogen": [{"nearest_O_Å": 1.202, "next_O_Å": 1.31, "between_those_O_Å": 2.5, "nearest_O's_metals": "In at 2.19 Å (6 O), In at 2.21 Å (6 O), In at 2.22 Å (6 O)", "Bader_charge_e": 0.62}], "atoms_within_3.5_Å_of_the_moving_H_xyz": "H 0.00 0.00 0.00; O 0.97 0.60 0.39; O -1.15 -0.59 -0.20; O -0.52 1.83 -1.73; In 0.90 -0.24 2.43; In -2.38 0.83 0.72; O 0.63 -2.15 1.70; O -1.35 0.03 2.52; In -1.27 -2.57 0.88; In 0.94 2.76 0.72; In -1.94 0.38 -2.35; O -1.31 2.62 1.17; In 3.14 0.31 0.05; O 0.77 -2.70 -1.54; O -0.20 -0.17 -3.39", "imaginary_wavenumber_cm⁻¹": 1094}, "end": {"hydrogen_is": "a hydroxyl", "hydrogen": [{"nearest_O_Å": 0.985, "next_O_Å": 1.99, "between_those_O_Å": 2.9, "nearest_O's_metals": "In at 2.16 Å (5 O), In at 2.18 Å (6 O), Mg at 2.25 Å (6 O)", "Bader_charge_e": 0.61}]}, "end_over_the_start_eV": {"r²SCAN": 0.26, "HSE06": 0.23, "DD-PBE0": 0.23, "HISS": 0.21, "HSE06, relaxed": 0.2}, "barrier_eV": {"r²SCAN": 0.88, "HSE06": 0.89, "DD-PBE0": 0.9, "HISS": 0.97, "HSE06, relaxed": 0.92}, "barrier's_range_across_methods": {"eV": 0.09, "percent_of_their_mean": 10}, "zero-point_change_eV": -0.11, "rates": {"100 °C": {"prefactor_THz": 350.0, "log10_of_the_rate_per_second": {"r²SCAN": 2.7, "HSE06": 2.5, "DD-PBE0": 2.3, "HISS": 1.4, "HSE06, relaxed": 2.2}, "range_in_decades": 1.2, "H's_rate_over_D's": 5.5}, "250 °C": {"prefactor_THz": 88.0, "log10_of_the_rate_per_second": {"r²SCAN": 5.5, "HSE06": 5.3, "DD-PBE0": 5.2, "HISS": 4.6, "HSE06, relaxed": 5.1}, "range_in_decades": 0.9, "H's_rate_over_D's": 3.1}, "400 °C": {"prefactor_THz": 46.0, "log10_of_the_rate_per_second": {"r²SCAN": 7.1, "HSE06": 7.0, "DD-PBE0": 6.9, "HISS": 6.4, "HSE06, relaxed": 6.8}, "range_in_decades": 0.7, "H's_rate_over_D's": 2.4}}}], "notes": ["It also shifts to and from a neighbouring place, over less than 0.2 eV and with too low a barrier back to count as a hop."]}, {"charge": "−1", "start": {"hydrogen_is": "H on metal", "hydrogen": [{"nearest_O_Å": 2.557, "its_metals": "In at 2.07 Å (5 O), In at 2.10 Å (4 O), In at 2.42 Å (5 O)", "Bader_charge_e": -0.51}]}, "search": "22 relaxations at neighbouring places, 14 NEBs and 19 saddles", "ionising": "It can give electrons to the conduction band, as it becomes a hydroxyl. In r²SCAN the lowest such way found has its top 1.00 eV over the start. That is only an upper bound, and has no rate, since the band lies well over its true edge at this k-point. That way is lower than any hop that was found at this charge, so in r²SCAN it would probably ionise first.", "hops": [{"hop": "H moves among the metals", "saddles_on_the_way": 3, "H_moves_Å": [3.67], "film's_change": {"furthest_move": "O by 1.58 Å", "move_over_0.5_Å": "1 O and 1 In", "bonds_broken": "3 In–O", "bonds_made": "2 In–O"}, "saddle": {"its_unstable_mode_moves_most": "H", "hydrogen": [{"nearest_O_Å": 2.064, "its_metals": "In at 1.75 Å (5 O), In at 2.42 Å (5 O)", "Bader_charge_e": -0.35}], "atoms_within_3.5_Å_of_the_moving_H_xyz": "H 0.00 0.00 0.00; In 1.52 -0.64 -0.58; O -1.99 -0.55 -0.13; In -1.88 1.04 1.11; O 2.08 1.42 -0.36; O 1.82 -1.47 1.50; O -0.90 2.64 0.01; O -0.48 0.97 2.60; O 0.88 -2.43 -1.52; Mg 1.09 2.95 0.50; In 1.79 0.30 2.72; In -2.63 -0.47 -2.06; O -0.30 1.54 -3.00; O 2.07 0.02 -2.69", "imaginary_wavenumber_cm⁻¹": 116}, "end": {"hydrogen_is": "H on metal", "hydrogen": [{"nearest_O_Å": 2.131, "its_metals": "In at 1.80 Å (4 O), In at 2.25 Å (6 O), In at 2.28 Å (5 O)", "Bader_charge_e": -0.4}]}, "end_over_the_start_eV": {"r²SCAN": 0.54, "HSE06": 0.43, "DD-PBE0": 0.43, "HISS": 0.39, "HSE06, relaxed": 0.42}, "barrier_eV": {"r²SCAN": 1.07, "HSE06": 0.89, "DD-PBE0": 0.89, "HISS": 0.78, "HSE06, relaxed": 0.88}, "barrier's_range_across_methods": {"eV": 0.3, "percent_of_their_mean": 33}, "zero-point_change_eV": 0.05, "other_saddles_that_slow_it": [{"over_r²SCAN's_highest_eV": {"r²SCAN": -0.22, "HSE06": -0.27, "DD-PBE0": -0.27, "HISS": -0.31}, "imaginary_wavenumber_cm⁻¹": 114, "zero-point_change_eV": 0.09, "prefactor_THz": {"100 °C": 0.053, "250 °C": 0.091, "400 °C": 0.12}}], "rates": {"100 °C": {"prefactor_THz": 2.5, "log10_of_the_rate_per_second": {"HSE06": 0.4, "DD-PBE0": 0.3, "HISS": 1.9, "HSE06, relaxed": 0.6}, "range_in_decades": 1.6, "H's_rate_over_D's": 1.0}, "250 °C": {"prefactor_THz": 3.9, "log10_of_the_rate_per_second": {"HSE06": 4.0, "DD-PBE0": 3.9, "HISS": 5.1, "HSE06, relaxed": 4.1}, "range_in_decades": 1.2, "H's_rate_over_D's": 1.0}, "400 °C": {"prefactor_THz": 4.8, "log10_of_the_rate_per_second": {"HSE06": 5.9, "DD-PBE0": 5.8, "HISS": 6.8, "HSE06, relaxed": 6.0}, "range_in_decades": 0.9, "H's_rate_over_D's": 1.0}}, "notes": ["At the saddle, in r²SCAN, the highest filled level lies over the conduction edge or within 0.3 eV of it, so in a larger cell the band may take its electrons.", "Its rates, and H's over D's (in r²SCAN), count the other saddle given too, while the barrier and the prefactor beside them are those of r²SCAN's highest alone. A height over it is from single points at both saddles, as the search left them, with spin tested only at a narrow gap. Relaxed HSE06 takes HSE06's."]}, {"hop": "H moves among the metals", "saddles_on_the_way": 1, "H_moves_Å": [3.47], "film's_change": {"furthest_move": "O by 0.98 Å", "move_over_0.5_Å": "5 O", "bonds_broken": "4 In–O", "bonds_made": "3 In–O"}, "saddle": {"its_unstable_mode_moves_most": "H", "hydrogen": [{"nearest_O_Å": 2.075, "its_metals": "In at 1.64 Å (4 O), In at 1.92 Å (6 O)", "Bader_charge_e": -0.31}], "atoms_within_3.5_Å_of_the_moving_H_xyz": "H 0.00 0.00 0.00; In 0.83 0.55 -1.31; In -1.51 0.03 1.19; O -0.48 -1.78 0.96; O -0.24 1.65 1.84; O 1.99 -0.28 1.72; O 0.62 -1.56 -2.08; O -2.48 1.26 -0.21; O 0.79 2.69 -0.89; Mg 0.74 -1.58 2.49; In -0.38 -3.01 -0.65; O 2.92 0.49 -1.75", "imaginary_wavenumber_cm⁻¹": 280}, "end": {"hydrogen_is": "H on metal", "hydrogen": [{"nearest_O_Å": 2.202, "its_metals": "In at 1.76 Å (5 O), In at 2.20 Å (6 O)", "Bader_charge_e": -0.37}]}, "end_over_the_start_eV": {"r²SCAN": 1.19, "HSE06": 0.96, "DD-PBE0": 0.97, "HISS": 0.82, "HSE06, relaxed": 0.96}, "barrier_eV": {"r²SCAN": 1.48, "HSE06": 1.37, "DD-PBE0": 1.38, "HISS": 1.29, "HSE06, relaxed": 1.39}, "barrier's_range_across_methods": {"eV": 0.19, "percent_of_their_mean": 13}, "zero-point_change_eV": 0.05, "rates": {"100 °C": {"prefactor_THz": 0.98, "log10_of_the_rate_per_second": {"r²SCAN": -8.0, "HSE06": -6.5, "DD-PBE0": -6.6, "HISS": -5.5, "HSE06, relaxed": -6.8}, "range_in_decades": 2.5, "H's_rate_over_D's": 0.9}, "250 °C": {"prefactor_THz": 1.7, "log10_of_the_rate_per_second": {"r²SCAN": -2.0, "HSE06": -1.0, "DD-PBE0": -1.0, "HISS": -0.2, "HSE06, relaxed": -1.2}, "range_in_decades": 1.8, "H's_rate_over_D's": 1.0}, "400 °C": {"prefactor_THz": 2.3, "log10_of_the_rate_per_second": {"r²SCAN": 1.3, "HSE06": 2.1, "DD-PBE0": 2.0, "HISS": 2.7, "HSE06, relaxed": 2.0}, "range_in_decades": 1.4, "H's_rate_over_D's": 1.1}}}]}], "note_on_the_runs": "A run of rough relaxations has up to four, with the time of all and the steps of the longest.", "run_times": ["rough r²SCAN relaxations of a search, in our DFT code, 15 runs (146 atoms): 107 to 1,023 s each on 4 vCPUs (AMD EPYC, Intel Xeon).", "rough r²SCAN bands, with their saddles and descents, in our DFT code, 73 runs (146 atoms): 137 to 7,493 s each on 4 vCPUs (AMD EPYC, Intel Xeon).", "r²SCAN saddle search and single point, in our DFT code, 6 runs (146 atoms): 147 to 511 s each on 8 vCPUs (AMD EPYC, Intel Xeon).", "single points in HSE06, DD-PBE0, HISS, with the search for lower states, in our DFT code, 10 runs (146 atoms): 35 to 88 s each on one H100.", "HSE06 saddle search and single point, in our DFT code, 5 runs (146 atoms): 28 to 40 s each on one H100.", "r²SCAN relaxation and single point, in our DFT code, 5 runs (146 atoms): 120 to 426 s each on 8 vCPUs (AMD EPYC, Intel Xeon).", "HSE06 relaxation and single point, in our DFT code, 5 runs (146 atoms): 20 to 23 s each on one H100.", "the whole cell's rough r²SCAN force constants, by finite differences, in our DFT code, 8 runs (146 atoms): 138 to 184 s each on one H100.", "single points in r²SCAN, HSE06, DD-PBE0, HISS, with the search for lower states, in our DFT code, 3 runs (146 atoms): 39 to 94 s each on one H100."]}